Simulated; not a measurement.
{"formula": "Ba2CaO2Cl2", "space_group": "I4/mmm", "property": "effective masses", "method": {"name": "r²SCAN without spin–orbit coupling or phonons, as the bare bands' conductivity masses, averaged over each edge's carriers at 300 K", "program": "The DFT code and BoltzTraP2 26.3.1", "known_error": "In our tests against HSE06 with spin–orbit coupling, r²SCAN's mean masses were 8% off for the electrons of 12 semiconductors and 13% off for the holes of nine, which were mostly too light."}, "notes": ["A carrier's mass is the harmonic mean over directions.", "The distance to the next band is the least at one k-point, among the states within 0.1 eV of the edge.", "Values are capped at 50 mₑ. A heavier mass is only rough, and the interpolation's noise can make it far too light.", "Coordinates of k are in the reciprocal axes of the conventional cell.", "The remaining notes are on the crystal's structure and ground state.", "The gap in r²SCAN is typically 20 to 30% too narrow, by our tests."], "values": {"electron_mass_mₑ": 0.54, "electron_masses_by_direction_mₑ": {"in the ab plane": 0.47, "along c": 0.75}, "electron_density_of_states_mass_mₑ": 0.55, "effective_density_of_conduction_states_at_300_K_per_cm3": 1e+19, "conduction_bottom_at": "zone-boundary point k = (0, 0, 1)", "distance_to_the_next_conduction_band_eV": 0.44, "hole_mass_mₑ": 1.5, "hole_masses_by_direction_mₑ": {"in the ab plane": 1.0, "along c": "over 50"}, "hole_density_of_states_mass_mₑ": 5.0, "effective_density_of_valence_states_at_300_K_per_cm3": 2.8e+20, "valence_top_at": "Γ", "distance_to_the_next_valence_band_eV": 0.0}, "structure": {"cell": {"a": 4.499, "c": 15.643}, "sites": [["Ba", "4e", 0, 0, 0.3905], ["Ca", "2a", 0, 0, 0], ["O", "4c", 0, 0.5, 0], ["Cl", "4e", 0, 0, 0.1815]], "relaxed_in": "r²SCAN", "starting_structure": "a calculated one from the Alexandria database"}, "ground_state": {"method": "r²SCAN", "program": "dft", "energy_above_hull_meV_per_atom": 29, "magnetic_order": "none"}, "notes_on_the_results": {"notes": ["The valence band comes within 0.02 eV of its top at the zone-boundary point k = (0, 0, 1) too.", "Holes, whose edge lies at Γ: 1.02 mₑ in the ab plane and 4600 along c, with a harmonic mean of 1.53. Their band comes within 0.02 eV of that edge at the zone-boundary point k = (0, 0, 1), where the gap counts as direct. Their density-of-states mass, with all bands and valleys, is 4.98 mₑ. Two bands meet at the edge, to within 5 meV."]}, "run_times": {"this_property": ["r²SCAN single point with band energies, 4 runs (7 atoms, 75 k-points): from 5 s (bands at 1 k-point) to 12 s (bands at 173 k-points) on 4 vCPUs (Intel Xeon), summing to 39 s.", "r²SCAN single point with band energies, 2 runs (7 atoms, 75 k-points, bands at 320 k-points): 5 to 10 s each on 16 vCPUs (Intel Xeon).", "BoltzTraP2, band interpolation and Boltzmann transport (7 atoms, 3 bands, 307 irreducible k-points): 3 s on 4 vCPUs (AMD EPYC).", "Together these used 6.8 vCPU-minutes."]}}